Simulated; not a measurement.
{"material": "amorphous Al₀.₅Zr₀.₅O₁.₂₇N₀.₃₂ on monolayer MoSe₂", "family": "amorphous insulators on monolayer channels", "design": {"channel": "MoSe2", "host": "Zr", "guest": "Al", "share": 0.5, "nitrogen": 0.2}, "what": "one cell of amorphous Al₀.₅Zr₀.₅O₁.₂₇N₀.₃₂", "formula": "Al22Zr22N14O56", "method": "Quenched from the melt with the learned potential PET-MAD, which also gave the vibrations, and relaxed with its cell in r²SCAN (our DFT code). The gap with vibrations is from one snapshot, so its difference from the gap at rest is noisy. A gap is at Γ. It passes over one filled level for every 20 anions, and up to as many empty ones that are spread over fewer than ten atoms. The optical permittivity is from r²SCAN in VASP.", "check_against_measurements": {"summary": "This method failed its check, against 20 barriers for holes by photoemission on MoS₂ and WS₂ of one or more layers. A change of insulator was 1.31 eV off (root mean square), where 0.5 was allowed and predicting no change gives 1.28. The values were 1.0 eV off, and the worst, one each of TiO₂ and ZnO, 2.5 eV. Three changes of channel on silica were 0.95 eV off, against 0.57. Six conduction edges by internal photoemission were from 0.4 eV too low to 1.4 eV too high. These figures are from before hydrogen was tethered to the anions in the melt. The channel's gap, which the barrier for electrons subtracts, is unchecked, as are the density, the permittivity and the bonds.", "properties": {}}, "caveats": ["By our own rule, a cell is partly crystallised if its cations' strongest Bragg peak is over half a perfect crystal's. Glassy ones have 0.15 to 0.4 of it, and some lie between.", "The hybrid's gaps of these glasses can miss those of real films by about 2 eV either way. Silica's is 9.9 eV against a measured 8.9 (Afanas'ev and Stesmans, 2000)."], "quench_ps": 14.1, "partly_crystallised": false, "density_g_cm3": 4.306, "optical_permittivity_zz": 4.137, "gap_ev": {"r2scan": 3.476, "hse06": 4.402, "dielectric_dependent_pbe0": 5.089, "dielectric_dependent_pbe0_with_vibrations": 4.872}, "cations": {"Al": {"anions_around": 4.409, "median_bond_angstrom": 1.824}, "Zr": {"anions_around": 6.091, "median_bond_angstrom": 2.136}}, "largest_force_left_ev_angstrom": 0.051, "structure_from_learned_potential": {"lattice_angstrom": [[11.262, 0.0, 0.0], [0.0, 11.262, 0.0], [0.0, 0.0, 11.262]], "sites_fractional": [["Al", 0.5668, 0.8826, 0.0219], ["O", 0.9475, 0.7759, 0.895], ["O", 0.8926, 0.3564, 0.8791], ["O", 0.5523, 0.6342, 0.6274], ["O", 0.9225, 0.5731, 0.7396], ["O", 0.6604, 0.0086, 0.0603], ["Al", 0.8622, 0.4274, 0.7438], ["Al", 0.6375, 0.1725, 0.0112], ["O", 0.8085, 0.1731, 0.3341], ["Zr", 0.9962, 0.1681, 0.3374], ["N", 0.0094, 0.1234, 0.9088], ["O", 0.72, 0.3544, 0.4531], ["Zr", 0.1845, 0.7646, 0.4891], ["Zr", 0.9445, 0.8445, 0.2546], ["O", 0.4206, 0.9637, 0.9975], ["O", 0.3387, 0.1977, 0.5688], ["O", 0.9457, 0.0963, 0.5106], ["Zr", 0.2942, 0.0303, 0.6517], ["O", 0.8342, 0.9865, 0.7644], ["O", 0.1057, 0.0764, 0.6819], ["Zr", 0.321, 0.7903, 0.8862], ["Al", 0.2892, 0.4738, 0.1784], ["N", 0.6838, 0.2153, 0.6691], ["O", 0.3227, 0.6667, 0.5194], ["Al", 0.5558, 0.4985, 0.2518], ["Al", 0.9402, 0.1187, 0.0544], ["O", 0.1344, 0.5596, 0.2283], ["N", 0.0543, 0.8051, 0.6494], ["O", 0.0409, 0.1818, 0.1614], ["O", 0.3096, 0.2392, 0.1122], ["O", 0.5649, 0.0159, 0.3544], ["O", 0.0091, 0.5665, 0.9818], ["O", 0.7507, 0.713, 0.8193], ["O", 0.0787, 0.5967, 0.5143], ["Zr", 0.8117, 0.2196, 0.5354], ["Zr", 0.2889, 0.304, 0.9255], ["O", 0.1588, 0.8939, 0.8657], ["O", 0.2555, 0.3889, 0.3066], ["O", 0.2721, 0.7949, 0.0693], ["Al", 0.2008, 0.1444, 0.1778], ["Al", 0.4566, 0.6961, 0.1051], ["O", 0.7808, 0.5609, 0.9962], ["Zr", 0.83, 0.4596, 0.3296], ["O", 0.5641, 0.1838, 0.1559], ["N", 0.4879, 0.7323, 0.9452], ["N", 0.1758, 0.1753, 0.3604], ["Zr", 0.5849, 0.3151, 0.7877], ["Al", 0.3478, 0.348, 0.6422], ["O", 0.2445, 0.7913, 0.317], ["O", 0.8401, 0.8441, 0.5456], ["Al", 0.4192, 0.048, 0.8667], ["Al", 0.143, 0.5187, 0.9144], ["Zr", 0.8084, 0.3734, 0.0372], ["Zr", 0.6493, 0.0371, 0.7242], ["O", 0.6362, 0.9104, 0.87], ["Al", 0.4721, 0.6609, 0.4923], ["N", 0.3108, 0.0202, 0.247], ["O", 0.5325, 0.7908, 0.4302], ["Zr", 0.9597, 0.9652, 0.6366], ["Al", 0.2897, 0.274, 0.4232], ["Al", 0.8771, 0.6299, 0.8865], ["O", 0.4463, 0.4135, 0.1833], ["Al", 0.2048, 0.7071, 0.1904], ["O", 0.7084, 0.4509, 0.7246], ["O", 0.9256, 0.4384, 0.1728], ["O", 0.7753, 0.9112, 0.3039], ["O", 0.004, 0.7675, 0.4041], ["N", 0.3837, 0.9099, 0.7662], ["O", 0.8052, 0.5706, 0.4798], ["N", 0.5082, 0.36, 0.599], ["N", 0.149, 0.3717, 0.8361], ["O", 0.8523, 0.6465, 0.2198], ["N", 0.2319, 0.3892, 0.5387], ["O", 0.0503, 0.7443, 0.1504], ["O", 0.7173, 0.794, 0.0543], ["O", 0.6267, 0.8693, 0.6428], ["Zr", 0.7038, 0.0726, 0.2276], ["N", 0.2653, 0.9383, 0.4953], ["Zr", 0.6362, 0.4813, 0.5588], ["Zr", 0.6814, 0.8955, 0.4677], ["Zr", 0.8144, 0.8941, 0.9402], ["O", 0.7018, 0.0624, 0.5262], ["O", 0.9687, 0.3504, 0.4], ["Zr", 0.929, 0.6838, 0.5626], ["Zr", 0.1263, 0.4545, 0.4187], ["O", 0.5385, 0.5438, 0.4038], ["O", 0.9221, 0.3133, 0.6526], ["O", 0.4375, 0.2418, 0.3648], ["O", 0.3465, 0.6212, 0.1854], ["O", 0.4886, 0.0633, 0.6301], ["O", 0.248, 0.4672, 0.0245], ["O", 0.5849, 0.6235, 0.163], ["Al", 0.3068, 0.9444, 0.1038], ["Al", 0.995, 0.5857, 0.1427], ["O", 0.642, 0.3357, 0.9613], ["N", 0.2776, 0.1329, 0.846], ["Zr", 0.532, 0.1917, 0.5197], ["N", 0.556, 0.14, 0.8651], ["Al", 0.15, 0.0426, 0.9094], ["O", 0.9041, 0.9637, 0.0881], ["Al", 0.4394, 0.2584, 0.2067], ["Al", 0.0793, 0.7734, 0.8084], ["Zr", 0.422, 0.9036, 0.3306], ["Al", 0.7307, 0.6509, 0.1138], ["N", 0.7955, 0.1929, 0.0796], ["O", 0.188, 0.6595, 0.8431], ["O", 0.1857, 0.0328, 0.0611], ["O", 0.4858, 0.8409, 0.171], ["Al", 0.1967, 0.0115, 0.367], ["O", 0.0475, 0.9831, 0.312], ["O", 0.696, 0.4314, 0.2212], ["Zr", 0.5917, 0.7512, 0.7756], ["Zr", 0.0433, 0.2373, 0.778], ["O", 0.3995, 0.3606, 0.7956]]}, "structure_after_r2scan": {"lattice_angstrom": [[11.229, -0.136, 0.117], [-0.136, 11.424, 0.018], [0.117, 0.018, 11.102]], "sites_fractional": [["Al", 0.5658, 0.8841, 0.0209], ["O", 0.9403, 0.777, 0.8962], ["O", 0.8949, 0.355, 0.876], ["O", 0.5495, 0.6315, 0.627], ["O", 0.9261, 0.5709, 0.7381], ["O", 0.6633, 0.0077, 0.0599], ["Al", 0.8639, 0.4272, 0.7409], ["Al", 0.6402, 0.1715, 0.0116], ["O", 0.8114, 0.1726, 0.3325], ["Zr", 0.9997, 0.1709, 0.3397], ["N", 0.0134, 0.1284, 0.9088], ["O", 0.7152, 0.3499, 0.4532], ["Zr", 0.1836, 0.762, 0.4917], ["Zr", 0.9471, 0.8462, 0.2575], ["O", 0.4209, 0.9634, 0.9987], ["O", 0.3387, 0.1986, 0.5682], ["O", 0.9469, 0.0998, 0.5124], ["Zr", 0.2957, 0.0323, 0.6529], ["O", 0.8372, 0.9897, 0.7643], ["O", 0.1064, 0.0731, 0.6825], ["Zr", 0.3213, 0.7937, 0.8869], ["Al", 0.2864, 0.4754, 0.1775], ["N", 0.6841, 0.2137, 0.6683], ["O", 0.32, 0.664, 0.5216], ["Al", 0.5552, 0.4972, 0.2511], ["Al", 0.9427, 0.125, 0.056], ["O", 0.1311, 0.5606, 0.2274], ["N", 0.052, 0.8049, 0.6507], ["O", 0.0457, 0.1836, 0.1618], ["O", 0.3115, 0.239, 0.1125], ["O", 0.5654, 0.0145, 0.3543], ["O", 0.0082, 0.5682, 0.9796], ["O", 0.7501, 0.7002, 0.7989], ["O", 0.0741, 0.5978, 0.5156], ["Zr", 0.8119, 0.2199, 0.534], ["Zr", 0.2822, 0.3013, 0.9275], ["O", 0.1565, 0.8952, 0.867], ["O", 0.2535, 0.394, 0.3103], ["O", 0.2681, 0.7976, 0.0701], ["Al", 0.2037, 0.1408, 0.18], ["Al", 0.4615, 0.6945, 0.1059], ["O", 0.7787, 0.5611, 0.994], ["Zr", 0.8286, 0.4553, 0.3294], ["O", 0.5646, 0.182, 0.1568], ["N", 0.4871, 0.7335, 0.9441], ["N", 0.1798, 0.1741, 0.3597], ["Zr", 0.5858, 0.3114, 0.7888], ["Al", 0.3482, 0.3448, 0.6464], ["O", 0.2485, 0.7856, 0.3187], ["O", 0.837, 0.842, 0.5453], ["Al", 0.4189, 0.0511, 0.8691], ["Al", 0.1421, 0.5188, 0.9116], ["Zr", 0.8081, 0.3737, 0.036], ["Zr", 0.6483, 0.036, 0.7233], ["O", 0.6416, 0.9066, 0.8699], ["Al", 0.4703, 0.6587, 0.4916], ["N", 0.3111, 0.0177, 0.248], ["O", 0.5296, 0.7897, 0.429], ["Zr", 0.9612, 0.9646, 0.6342], ["Al", 0.2887, 0.2768, 0.4242], ["Al", 0.8724, 0.6316, 0.8813], ["O", 0.445, 0.4156, 0.1788], ["Al", 0.204, 0.7056, 0.1912], ["O", 0.7102, 0.4477, 0.7237], ["O", 0.9245, 0.4385, 0.1712], ["O", 0.7771, 0.9124, 0.3027], ["O", 0.0051, 0.7682, 0.4063], ["N", 0.3841, 0.9154, 0.7684], ["O", 0.8042, 0.5662, 0.4803], ["N", 0.5097, 0.3568, 0.6021], ["N", 0.1487, 0.3725, 0.8327], ["O", 0.8511, 0.6437, 0.2194], ["N", 0.2299, 0.3851, 0.5455], ["O", 0.0502, 0.7453, 0.1524], ["O", 0.7219, 0.793, 0.0514], ["O", 0.6213, 0.8712, 0.6422], ["Zr", 0.7053, 0.0714, 0.2283], ["N", 0.2663, 0.9366, 0.496], ["Zr", 0.6357, 0.4827, 0.5595], ["Zr", 0.6796, 0.8957, 0.4669], ["Zr", 0.8178, 0.9036, 0.9448], ["O", 0.7041, 0.0606, 0.5253], ["O", 0.969, 0.3494, 0.4004], ["Zr", 0.9242, 0.6853, 0.5666], ["Zr", 0.1266, 0.4552, 0.4283], ["O", 0.5359, 0.5424, 0.4042], ["O", 0.9236, 0.3163, 0.6483], ["O", 0.4373, 0.248, 0.3627], ["O", 0.3444, 0.6211, 0.1808], ["O", 0.4884, 0.0673, 0.6296], ["O", 0.2437, 0.4644, 0.0232], ["O", 0.5866, 0.623, 0.164], ["Al", 0.3022, 0.9445, 0.1039], ["Al", 0.9937, 0.5873, 0.1422], ["O", 0.6435, 0.3326, 0.9635], ["N", 0.2801, 0.1333, 0.8441], ["Zr", 0.5327, 0.1947, 0.5162], ["N", 0.5596, 0.1376, 0.8669], ["Al", 0.1489, 0.0436, 0.9066], ["O", 0.906, 0.9716, 0.0911], ["Al", 0.4425, 0.2619, 0.2028], ["Al", 0.0775, 0.7744, 0.8119], ["Zr", 0.4186, 0.9022, 0.332], ["Al", 0.7329, 0.6521, 0.1128], ["N", 0.7972, 0.1949, 0.0776], ["O", 0.1872, 0.6626, 0.8431], ["O", 0.1863, 0.0339, 0.0601], ["O", 0.4882, 0.8382, 0.1706], ["Al", 0.1969, 0.0142, 0.3726], ["O", 0.0494, 0.9842, 0.315], ["O", 0.6934, 0.4294, 0.2217], ["Zr", 0.5936, 0.7486, 0.7735], ["Zr", 0.0415, 0.241, 0.7739], ["O", 0.4008, 0.3566, 0.8017]]}, "run_times": ["r²SCAN and HSE06 on the channel in our DFT code, 2 runs (3 to 12 atoms): 10 to 58 s each on 16 vCPUs (AMD EPYC).", "melt, quench and vibrations of the glass with PET-MAD, 6 runs (114 atoms): 2,313 to 2,635 s each on 4 vCPUs (AMD EPYC).", "r²SCAN relaxation of the glass in our DFT code, 6 runs (114 atoms): 119 to 658 s each on 16 vCPUs (AMD EPYC).", "levels of the glass in our DFT code, once with HSE06 and twice with dielectric-dependent PBE0, 6 runs (114 atoms): 182 to 425 s each on 16 vCPUs (AMD EPYC, Intel Xeon).", "melt and quench of the film with PET-MAD, 16 runs (146 atoms): 2,467 to 2,744 s each on 4 vCPUs (AMD EPYC).", "relaxation of the sheet on the film with PET-MAD and D3, 16 runs (182 atoms): 464 to 958 s each on 4 vCPUs (AMD EPYC).", "r²SCAN+rVV10 relaxation of the stack in our DFT code, 16 runs (182 atoms): 94 to 191 s each on 16 vCPUs (AMD EPYC, Intel Xeon)."]}